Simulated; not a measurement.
{"material": "amorphous Hf₀.₈Be₀.₂O₁.₁N₀.₄₇ on Si", "family": "amorphous insulators on silicon, germanium and other cubic channels", "design": {"channel": "Si", "host": "Hf", "guest": "Be", "share": 0.2, "nitrogen": 0.3}, "what": "one cell of amorphous Hf₀.₈Be₀.₂O₁.₁N₀.₄₇", "formula": "Be8Hf34N20O46", "method": "Quenched from the melt with the learned potential PET-MAD, which also gave the vibrations, and relaxed with its cell in r²SCAN (our DFT code). The gap with vibrations is from one snapshot, so its difference from the gap at rest is noisy. A gap is at Γ. It passes over one filled level for every 20 anions, and up to as many empty ones that are spread over fewer than ten atoms. The optical permittivity is from r²SCAN in VASP.", "check_against_measurements": {"summary": "This method failed its check, against internal photoemission from one group on 12 channels and photoemission from seven groups on silicon. Between channels, a change in the insulator's conduction edge over the channel's valence edge was 0.68 eV off (root mean square), where 0.5 was allowed and predicting no change gives 0.70. A change of insulator was 0.69 eV off for electrons, against 0.64, and 0.87 for holes, against 0.92. Without silica, both were about twice as far off as predicting no change. Against internal photoemission, the conduction edges of insulators other than silica lay 0.5 eV too low on silicon, on average, and 0.5 eV too high on germanium. Barriers for holes were 0.7 eV too high on average, and Al₂O₃'s and HfO₂'s on silicon 0.9 to 2.3 eV too high. Nine of the alloy channels weren't compared, SiGe among them. The channel's gap, which the barrier for electrons subtracts, is unchecked, as are the density, the permittivity and the bonds.", "properties": {}}, "caveats": ["By our own rule, a cell is partly crystallised if its cations' strongest Bragg peak is over half a perfect crystal's. Glassy ones have 0.15 to 0.4 of it, and some lie between.", "The hybrid's gaps of these glasses can miss those of real films by about 2 eV either way. Silica's is 9.9 eV against a measured 8.9 (Afanas'ev and Stesmans, 2000)."], "quench_ps": 14.4, "partly_crystallised": false, "density_g_cm3": 9.11, "optical_permittivity_zz": 5.019, "gap_ev": {"r2scan": 3.515, "hse06": 4.374, "dielectric_dependent_pbe0": 4.708, "dielectric_dependent_pbe0_with_vibrations": 4.447}, "cations": {"Be": {"anions_around": 3.625, "median_bond_angstrom": 1.657}, "Hf": {"anions_around": 6.265, "median_bond_angstrom": 2.133}}, "largest_force_left_ev_angstrom": 0.04, "structure_from_learned_potential": {"lattice_angstrom": [[10.937, 0.0, 0.0], [0.0, 10.937, 0.0], [0.0, 0.0, 10.937]], "sites_fractional": [["N", 0.7513, 0.8847, 0.0861], ["O", 0.4986, 0.6082, 0.1227], ["O", 0.0276, 0.5844, 0.1928], ["O", 0.7418, 0.1724, 0.719], ["N", 0.5266, 0.0509, 0.6539], ["O", 0.6282, 0.3436, 0.536], ["Hf", 0.9665, 0.9922, 0.4106], ["Hf", 0.3119, 0.5707, 0.0382], ["Hf", 0.4319, 0.1325, 0.2016], ["O", 0.5302, 0.2375, 0.0757], ["Hf", 0.7591, 0.274, 0.874], ["O", 0.8971, 0.3441, 0.5884], ["N", 0.1254, 0.0789, 0.3287], ["Hf", 0.262, 0.3324, 0.6951], ["Hf", 0.2378, 0.1918, 0.4469], ["O", 0.7563, 0.4388, 0.7658], ["Hf", 0.6489, 0.7255, 0.0904], ["Hf", 0.0615, 0.6622, 0.8271], ["N", 0.0053, 0.7449, 0.9989], ["O", 0.3872, 0.8211, 0.3781], ["Be", 0.8838, 0.503, 0.7813], ["Hf", 0.4597, 0.9532, 0.509], ["Hf", 0.2343, 0.9138, 0.3279], ["O", 0.9576, 0.0433, 0.1357], ["N", 0.8137, 0.6148, 0.4559], ["N", 0.209, 0.2995, 0.8691], ["Hf", 0.6059, 0.749, 0.7625], ["O", 0.4565, 0.3178, 0.2739], ["O", 0.2007, 0.4365, 0.0944], ["N", 0.1219, 0.2499, 0.5893], ["Be", 0.7859, 0.5422, 0.9847], ["N", 0.6253, 0.602, 0.6367], ["O", 0.2604, 0.7505, 0.0102], ["O", 0.8826, 0.0583, 0.5639], ["Hf", 0.0511, 0.4327, 0.5235], ["N", 0.4399, 0.439, 0.9805], ["Be", 0.9448, 0.6476, 0.0978], ["N", 0.3087, 0.9835, 0.1659], ["O", 0.9389, 0.4068, 0.3531], ["Be", 0.244, 0.516, 0.4507], ["N", 0.9561, 0.5774, 0.6752], ["O", 0.5821, 0.0297, 0.1791], ["O", 0.4316, 0.4369, 0.7115], ["Hf", 0.7971, 0.5167, 0.2868], ["Hf", 0.3344, 0.9145, 0.984], ["Hf", 0.6278, 0.9989, 0.9907], ["Be", 0.9747, 0.9494, 0.7699], ["N", 0.2051, 0.3638, 0.3827], ["O", 0.389, 0.2735, 0.5414], ["O", 0.6805, 0.6446, 0.9077], ["Hf", 0.7144, 0.9928, 0.6409], ["N", 0.7692, 0.8079, 0.6279], ["Hf", 0.6628, 0.7316, 0.492], ["Hf", 0.3881, 0.2577, 0.9423], ["O", 0.3782, 0.1906, 0.7594], ["O", 0.616, 0.7651, 0.2794], ["O", 0.4551, 0.6491, 0.8193], ["O", 0.2739, 0.9952, 0.5356], ["O", 0.8786, 0.9871, 0.8573], ["O", 0.1332, 0.9526, 0.0101], ["O", 0.9261, 0.5184, 0.9156], ["O", 0.7572, 0.1528, 0.0145], ["Hf", 0.4874, 0.4079, 0.428], ["Be", 0.1334, 0.8007, 0.0721], ["O", 0.7416, 0.3489, 0.2065], ["O", 0.9432, 0.2765, 0.8428], ["O", 0.3978, 0.0899, 0.3776], ["O", 0.6496, 0.924, 0.8151], ["O", 0.2197, 0.7214, 0.711], ["Hf", 0.7105, 0.9407, 0.2863], ["O", 0.1326, 0.8006, 0.2255], ["Be", 0.4145, 0.0486, 0.7763], ["Hf", 0.9234, 0.914, 0.0126], ["N", 0.6039, 0.5159, 0.3236], ["O", 0.6954, 0.4241, 0.9845], ["Hf", 0.4447, 0.6595, 0.3016], ["O", 0.5136, 0.8442, 0.0077], ["O", 0.2834, 0.6176, 0.2227], ["O", 0.8602, 0.8561, 0.3574], ["Hf", 0.5672, 0.407, 0.1398], ["Hf", 0.965, 0.1908, 0.6749], ["O", 0.3154, 0.9446, 0.7949], ["N", 0.0716, 0.8619, 0.4955], ["Hf", 0.1391, 0.099, 0.1346], ["N", 0.3885, 0.566, 0.459], ["Hf", 0.3625, 0.6099, 0.6504], ["O", 0.4829, 0.7904, 0.6106], ["O", 0.4555, 0.0644, 0.9329], ["O", 0.8156, 0.097, 0.314], ["O", 0.0086, 0.8189, 0.7318], ["O", 0.2903, 0.2046, 0.0928], ["Hf", 0.1791, 0.8986, 0.6595], ["Hf", 0.0926, 0.4149, 0.2443], ["Hf", 0.7534, 0.4766, 0.5808], ["Hf", 0.5611, 0.4886, 0.8446], ["O", 0.1206, 0.5852, 0.4041], ["Be", 0.133, 0.6578, 0.2712], ["N", 0.6405, 0.9371, 0.4616], ["Hf", 0.0802, 0.3821, 0.9584], ["O", 0.1779, 0.545, 0.8988], ["N", 0.7975, 0.6085, 0.1219], ["O", 0.0713, 0.039, 0.7237], ["Hf", 0.9345, 0.7342, 0.5616], ["Hf", 0.5369, 0.2335, 0.6623], ["O", 0.5725, 0.2904, 0.8347], ["Hf", 0.8531, 0.204, 0.1697], ["N", 0.2114, 0.4923, 0.61], ["N", 0.0219, 0.2789, 0.1232]]}, "structure_after_r2scan": {"lattice_angstrom": [[10.711, -0.096, 0.178], [-0.096, 11.159, -0.048], [0.178, -0.048, 10.918]], "sites_fractional": [["N", 0.7528, 0.8807, 0.0876], ["O", 0.4952, 0.6104, 0.12], ["O", 0.012, 0.5843, 0.209], ["O", 0.7449, 0.166, 0.7282], ["N", 0.5269, 0.0535, 0.6478], ["O", 0.6316, 0.3499, 0.5346], ["Hf", 0.9642, 0.9919, 0.4047], ["Hf", 0.3151, 0.5742, 0.0295], ["Hf", 0.4416, 0.134, 0.1983], ["O", 0.5367, 0.2449, 0.073], ["Hf", 0.7527, 0.2764, 0.88], ["O", 0.8944, 0.3395, 0.5933], ["N", 0.1282, 0.0793, 0.3276], ["Hf", 0.2626, 0.3303, 0.6976], ["Hf", 0.2397, 0.195, 0.445], ["O", 0.7533, 0.4373, 0.7651], ["Hf", 0.6488, 0.7244, 0.0889], ["Hf", 0.0607, 0.6591, 0.8275], ["N", 0.0158, 0.7382, 0.0058], ["O", 0.3824, 0.8176, 0.3807], ["Be", 0.8839, 0.4969, 0.7785], ["Hf", 0.4554, 0.9506, 0.5109], ["Hf", 0.2402, 0.9177, 0.325], ["O", 0.9573, 0.0489, 0.1379], ["N", 0.8095, 0.6206, 0.4523], ["N", 0.2096, 0.2985, 0.8741], ["Hf", 0.5993, 0.75, 0.7702], ["O", 0.4621, 0.3125, 0.28], ["O", 0.1927, 0.4477, 0.0889], ["N", 0.1222, 0.2465, 0.5912], ["Be", 0.786, 0.5464, 0.9799], ["N", 0.6198, 0.5988, 0.6429], ["O", 0.2728, 0.7537, 0.0145], ["O", 0.8794, 0.063, 0.5577], ["Hf", 0.0512, 0.4253, 0.5265], ["N", 0.4404, 0.438, 0.982], ["Be", 0.9455, 0.6474, 0.103], ["N", 0.3141, 0.9867, 0.161], ["O", 0.9373, 0.4081, 0.3605], ["Be", 0.2434, 0.522, 0.4575], ["N", 0.9496, 0.5721, 0.6683], ["O", 0.5884, 0.0308, 0.1658], ["O", 0.4299, 0.4356, 0.7111], ["Hf", 0.8054, 0.5211, 0.2827], ["Hf", 0.3443, 0.9168, 0.9808], ["Hf", 0.6522, 0.9922, 0.9763], ["Be", 0.9584, 0.9419, 0.7801], ["N", 0.2045, 0.3648, 0.3849], ["O", 0.3916, 0.2702, 0.5398], ["O", 0.6836, 0.6441, 0.9033], ["Hf", 0.7133, 0.9896, 0.6303], ["N", 0.7693, 0.8075, 0.6221], ["Hf", 0.6552, 0.7297, 0.4951], ["Hf", 0.3931, 0.2595, 0.9432], ["O", 0.3788, 0.1905, 0.7603], ["O", 0.6105, 0.7645, 0.2766], ["O", 0.446, 0.6438, 0.8283], ["O", 0.2682, 0.995, 0.5365], ["O", 0.8662, 0.9733, 0.8809], ["O", 0.1374, 0.9505, 0.0137], ["O", 0.9276, 0.5213, 0.9097], ["O", 0.7609, 0.1562, 0.0151], ["Hf", 0.4899, 0.411, 0.429], ["Be", 0.1436, 0.794, 0.0778], ["O", 0.748, 0.3565, 0.2025], ["O", 0.9402, 0.2832, 0.8435], ["O", 0.4018, 0.0819, 0.3745], ["O", 0.6494, 0.9235, 0.8005], ["O", 0.215, 0.7255, 0.7071], ["Hf", 0.7068, 0.9407, 0.2799], ["O", 0.1379, 0.7979, 0.23], ["Be", 0.4175, 0.0524, 0.7773], ["Hf", 0.9355, 0.9062, 0.0274], ["N", 0.6005, 0.5172, 0.3156], ["O", 0.6959, 0.4284, 0.9834], ["Hf", 0.4391, 0.6583, 0.3013], ["O", 0.525, 0.8393, 0.9871], ["O", 0.2759, 0.6121, 0.2237], ["O", 0.8678, 0.866, 0.3235], ["Hf", 0.5681, 0.4115, 0.1397], ["Hf", 0.9567, 0.1889, 0.6771], ["O", 0.3127, 0.9498, 0.7943], ["N", 0.0628, 0.866, 0.4978], ["Hf", 0.1422, 0.1004, 0.1343], ["N", 0.3907, 0.5691, 0.4627], ["Hf", 0.3591, 0.6063, 0.656], ["O", 0.4832, 0.7892, 0.6154], ["O", 0.4688, 0.0645, 0.9284], ["O", 0.8055, 0.1, 0.3161], ["O", 0.0003, 0.8153, 0.7424], ["O", 0.295, 0.2086, 0.099], ["Hf", 0.17, 0.9023, 0.6644], ["Hf", 0.0958, 0.4174, 0.2467], ["Hf", 0.7586, 0.4827, 0.5819], ["Hf", 0.5639, 0.4897, 0.8386], ["O", 0.1194, 0.5865, 0.4129], ["Be", 0.1309, 0.6571, 0.2793], ["N", 0.6393, 0.9277, 0.4595], ["Hf", 0.0766, 0.3824, 0.9588], ["O", 0.1841, 0.5467, 0.8886], ["N", 0.7953, 0.61, 0.1166], ["O", 0.0526, 0.0349, 0.7294], ["Hf", 0.9361, 0.7283, 0.5602], ["Hf", 0.54, 0.2329, 0.658], ["O", 0.5705, 0.2957, 0.8295], ["Hf", 0.8489, 0.205, 0.1731], ["N", 0.2097, 0.4884, 0.6159], ["N", 0.0241, 0.2805, 0.1272]]}, "run_times": ["r²SCAN and HSE06 on the channel's crystal in our DFT code (8 atoms): 26 s on 16 vCPUs (Intel Xeon).", "melt, quench and vibrations of the glass with PET-MAD, 6 runs (108 atoms): 1,067 to 4,446 s each on 4 vCPUs (AMD EPYC, Intel Xeon).", "r²SCAN relaxation of the glass in our DFT code, 6 runs (108 atoms): 284 to 1,120 s each on 16 vCPUs (AMD EPYC, Intel Xeon).", "levels of the glass in our DFT code, once with HSE06 and twice with dielectric-dependent PBE0, 6 runs (108 atoms): 566 to 834 s each on 16 vCPUs (AMD EPYC, Intel Xeon).", "melt and quench of the insulator on the channel with PET-MAD, 10 runs (220 atoms): 476 to 1,952 s each on 16 vCPUs (AMD EPYC, Intel Xeon).", "r²SCAN relaxation of the stack in our DFT code, 10 runs (220 atoms): 134 to 892 s each on 16 vCPUs (AMD EPYC, Intel Xeon)."]}